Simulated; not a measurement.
{"reaction": "Ti(OtBu)4 + NH3 → Ti(NH2)(OtBu)3 + tBuOH", "what": "Exchange of OtBu in tetrakis(tert-butoxo)titanium with NH3, in the gas", "ligands": {"OtBu": "tert-butoxo", "NH2": "amido"}, "about": "Each species is calculated as one uncharged molecule in vacuum, in its lowest form found, whatever its form in a real solid, liquid or vapour. Molecules are chosen to fill series, and some have never been made.", "series": ["Exchange of OtBu in M(OtBu)4 with NH3, in the gas", "Exchange of X in TiX4 with NH3, in the gas", "Exchange of OtBu in Ti(OtBu)4 with a co-reactant, in the gas"], "method": {"program": "The DFT code, in Gaussian basis sets, with all electrons and scalar relativity (X2C).", "structures": "Shapes, conformers and spins were searched with the learned potential OrbMol-v2. The lowest few of each spin were then relaxed in PBE0-D3(BJ), which also gave the harmonic vibrations. That used x2c-TZVPPall on C and H, and the energies' basis on other atoms.", "energies": "Single points on those structures, each with a search for lower electronic states, in x2c-TZVPPall (quadruple zeta from K on) with added diffuse functions, and with no counterpoise correction. Open shells are unrestricted, and so is a singlet where that lowers it. Each species has the spin that is lowest in ωB97M-V, which is the main method. ωB97M(2) is a double hybrid.", "thermal_terms": "An ideal gas at 1 bar, of rigid rotors with PBE0-D3(BJ)'s unscaled harmonic vibrations. The entropy of modes under about 100 cm⁻¹ is damped by Grimme's formula. Only one conformer counts, so entropies and free energies of floppy molecules are rough. All the methods share these terms, and the spin–orbit shift.", "charges_and_bond_orders": "Intrinsic charges and spin populations come from the DFT code's own form of intrinsic atomic orbitals, and bond orders are Wiberg–Mayer indices in similar orbitals.", "spin_orbit_coupling": "Only degenerate radicals' first-order lowering is counted, from their PBE0 orbitals, or for a free atom from the DFT code's built-in PBE atom."}, "check_against_measurements": "This reaction counts as unchecked, as the check had too few cases like it. On 30 measured exchange enthalpies (nearly all the mean, per ligand, of replacing all of a centre's halides, methyls or hydrides with HF or water), ωB97M-V is off by a mean of 5 kJ/mol (11%), and passes the marks that were set beforehand.", "check_of_the_search": "Of 139 random reactions that were searched again, with 2.5 times the effort and other random starts, 0 of 263 species and 2 of 32 saddles came out over 4 kJ/mol lower. The largest fall in a barrier was 41 kJ/mol (13%). The reaction enthalpies moved by a mean of 0.1 kJ/mol (0.04%). That leaves out 1 whose repeat hadn't ended.", "products_less_reactants": {"enthalpy_at_298_K_kJ_per_mol": {"ωB97M-V": 74.5, "PBE0-D3(BJ)": 74.5, "r²SCAN-D4": 77.1, "ωB97M(2)": 79.2}, "agreement": "The 4 values agree on its sign. They span 5 kJ/mol, or 6% of ωB97M-V's.", "its_parts_kJ_per_mol": {"ωB97M-V electronic energy": 77.2, "spin–orbit shift": 0.0, "PBE0-D3(BJ) zero-point energy": 0.3, "heating to 298 K": -2.9}, "PBE0-D3(BJ)_entropy_at_298_K_J_per_mol_K": 46, "ωB97M-V_Gibbs_energy_at_1_bar_kJ_per_mol": {"298 K": 61, "500 K": 48, "700 K": 35}, "D3(BJ)_dispersion's_part_of_PBE0's_value_kJ_per_mol": 14.1}, "barrier": {"path": "One step, in the reactant's spin, in which one molecule of the co-reactant binds to the centre, and passes a hydrogen to the leaving ligand's donor atom. No other mechanism was searched, and one may be faster. Any complex of the two reactants isn't calculated here. Where a Lewis acid meets a base such as NH3 or H2O, the barrier from their complex can be higher by 100 kJ/mol or more.", "search": "It's the lowest found in 48 tries with the learned potential OrbMol-v2, refined in PBE0-D3(BJ). Only the potential's own saddle, which lies close by, was followed downhill to both sides.", "check_against_measurements": "This kind of step is unchecked, as the check had no such case. A check on 9 measured activation energies (of β-hydride elimination from alkyls of B, Al and Ga, and of the decay of SiH4, Si2H6 and GeH4) missed its marks, as only 5 gave a saddle in PBE0. With ωB97M-V added for such saddles, 9 of the same cases give one, and ωB97M-V is off by a mean of 10 kJ/mol (6.3%), and most on Si2H6, whose saddle lies under its products. Its changes between like molecules are 83% off, and too few are clear for a verdict.", "notes": ["In enthalpy the saddle lies below the separate products, so parting those takes more than this barrier."], "from_the_separate_reactants_to_the_saddle_without_tunnelling": {"enthalpy_at_298_K_kJ_per_mol": {"ωB97M-V": 64.3, "PBE0-D3(BJ)": 60.6, "r²SCAN-D4": 57.1, "ωB97M(2)": 67.0}, "agreement": "The 4 values agree on its sign. They span 10 kJ/mol, or 15% of ωB97M-V's.", "its_parts_kJ_per_mol": {"ωB97M-V electronic energy": 72.4, "spin–orbit shift": 0.0, "PBE0-D3(BJ) zero-point energy": -2.1, "heating to 298 K": -5.9}, "PBE0-D3(BJ)_entropy_at_298_K_J_per_mol_K": -177, "ωB97M-V_Gibbs_energy_at_1_bar_kJ_per_mol": {"298 K": 117, "500 K": 152, "700 K": 186}, "D3(BJ)_dispersion's_part_of_PBE0's_value_kJ_per_mol": -20.4}, "saddle_in_PBE0-D3(BJ)": {"imaginary_wavenumber_cm⁻¹": 922, "breaking": [{"bond": "N–H", "length_Å": 1.315, "order": 0.41}, {"bond": "Ti–O", "length_Å": 2.174, "order": 0.32}], "forming": [{"bond": "O–H", "length_Å": 1.162, "order": 0.44}, {"bond": "Ti–N", "length_Å": 2.118, "order": 0.54}], "moving_hydrogen's_intrinsic_charge_e": 0.33, "centre's_intrinsic_charge_e": 1.5, "atoms_Å": "Ti 0.000 0.000 0.000; C -2.687 1.704 -2.684; C -2.284 1.603 -1.220; C -1.957 2.980 -0.658; C -3.393 0.943 -0.412; O -1.120 0.802 -1.159; H -1.882 2.150 -3.271; H -2.899 0.712 -3.087; H -3.581 2.321 -2.797; H -1.634 2.893 0.380; H -1.154 3.440 -1.237; H -2.830 3.635 -0.700; H -3.607 -0.050 -0.811; H -4.309 1.537 -0.455; H -3.090 0.843 0.630; C 1.535 1.488 -3.133; C 1.528 -0.032 -3.005; C 2.858 -0.604 -3.480; C 0.384 -0.626 -3.810; O 1.361 -0.403 -1.647; H 2.357 1.916 -2.554; H 1.662 1.793 -4.173; H 0.595 1.898 -2.761; H 3.681 -0.192 -2.892; H 3.035 -0.367 -4.531; H 2.863 -1.688 -3.361; H 0.475 -0.361 -4.866; H 0.391 -1.714 -3.729; H -0.569 -0.253 -3.436; C -1.728 -2.839 -1.230; C -0.625 -3.008 -0.197; C 0.606 -3.652 -0.817; C -1.124 -3.825 0.986; O -0.253 -1.736 0.292; H -2.038 -3.808 -1.626; H -2.597 -2.357 -0.777; H -1.382 -2.218 -2.057; H 1.385 -3.776 -0.062; H 1.000 -3.017 -1.609; H 0.362 -4.634 -1.228; H -0.346 -3.901 1.747; H -2.000 -3.351 1.432; H -1.399 -4.833 0.670; C -1.406 1.995 3.351; C -0.792 0.668 2.926; C -1.728 -0.488 3.254; C 0.556 0.464 3.607; O -0.599 0.708 1.535; H -0.740 2.819 3.090; H -2.360 2.149 2.845; H -1.580 2.017 4.429; H -1.896 -0.558 4.331; H -1.299 -1.426 2.902; H -2.692 -0.345 2.763; H 0.443 0.453 4.693; H 1.242 1.268 3.338; H 0.993 -0.487 3.297; N 1.994 0.611 0.369; H 2.028 0.112 -0.847; H 2.468 0.146 1.131; H 2.128 1.606 0.487"}}, "rates": {"method": "Transition-state theory for this one path, with no tunnelling or recrossing, for a free precursor molecule in 100 Pa of the co-reactant. It's capped where the step or its reverse would outrun the collisions of hard spheres 5 Å across. Where the two bind by over about 90 kJ/mol, most of the precursor can be held as their complex, and reacts more slowly than this. It's the forward rate alone, in the high-pressure limit, so a small molecule at a reactor's pressure can be far slower, and a surface far faster. The rates aren't checked against measurements, and an error of 10 kJ/mol changes one 8-fold at 300 °C. The methods share their entropies, whose error can be tenfold too, and isn't in the spread.", "200 °C": {"log10_of_the_rate_per_s": {"ωB97M-V": -6.3, "PBE0-D3(BJ)": -5.9, "r²SCAN-D4": -5.5, "ωB97M(2)": -6.6}, "spread_across_methods_in_powers_of_ten": 1.1, "in_ωB97M-V": {"set_by": "the saddle", "ΔH_kJ_per_mol": 65, "log10_of_the_prefactor_of_exp(−ΔH/RT)_per_s": 0.9}}, "300 °C": {"log10_of_the_rate_per_s": {"ωB97M-V": -4.9, "PBE0-D3(BJ)": -4.6, "r²SCAN-D4": -4.2, "ωB97M(2)": -5.1}, "spread_across_methods_in_powers_of_ten": 0.9, "in_ωB97M-V": {"set_by": "the saddle", "ΔH_kJ_per_mol": 66, "log10_of_the_prefactor_of_exp(−ΔH/RT)_per_s": 1.1}}, "400 °C": {"log10_of_the_rate_per_s": {"ωB97M-V": -3.9, "PBE0-D3(BJ)": -3.6, "r²SCAN-D4": -3.3, "ωB97M(2)": -4.1}, "spread_across_methods_in_powers_of_ten": 0.8, "in_ωB97M-V": {"set_by": "the saddle", "ΔH_kJ_per_mol": 67, "log10_of_the_prefactor_of_exp(−ΔH/RT)_per_s": 1.3}}}, "species": [{"species": "Ti(OtBu)4", "name": "tetrakis(tert-butoxo)titanium", "formula": "C16H36O4Ti", "spin": "singlet", "starts_relaxed": {"by the learned potential": 48, "by DFT, until clearly higher": 2}, "in_PBE0-D3(BJ)": {"bonds_to_the_centre": [{"ligand": "OtBu", "count": 3, "distances_Å": {"Ti–O": 1.784}, "bond_order": 0.99, "relaxed_force_constant_N_per_m": 359, "ligand's_intrinsic_charge_e": -0.36}, {"ligand": "OtBu", "count": 1, "distances_Å": {"Ti–O": 1.801}, "bond_order": 0.95, "relaxed_force_constant_N_per_m": 336, "ligand's_intrinsic_charge_e": -0.38}], "angles_degrees": {"O–Ti–O": [108, 109, 110, 111]}, "centre's_charge_e": {"intrinsic": 1.48, "Bader": 2.32}, "dipole_moment_D": 1.62, "highest_filled_level_eV": -7.27, "orbital_gap_eV": 6.83, "zero_point_energy_kJ_per_mol": 1320.4, "entropy_at_298_K_J_per_mol_K": 778, "strongest_harmonic_infrared_bands_[cm⁻¹,km/mol]": [[1038, 605], [1048, 558], [1052, 402], [1215, 763], [3135, 497]], "atoms_Å": "Ti 0.000 0.000 0.000; C 2.161 -3.072 0.700; C 2.250 -1.683 1.317; C 3.409 -0.900 0.715; C 2.390 -1.777 2.829; O 1.049 -0.998 1.042; H 3.067 -3.646 0.899; H 1.310 -3.615 1.116; H 2.029 -2.996 -0.381; H 4.359 -1.404 0.902; H 3.273 -0.797 -0.363; H 3.454 0.100 1.150; H 1.535 -2.307 3.254; H 3.301 -2.311 3.103; H 2.428 -0.779 3.268; C -1.904 -3.122 -0.678; C -2.394 -1.944 0.153; C -3.822 -1.579 -0.224; C -2.292 -2.261 1.638; O -1.581 -0.828 -0.130; H -2.516 -4.008 -0.498; H -1.952 -2.881 -1.741; H -0.870 -3.360 -0.422; H -4.152 -0.713 0.353; H -3.879 -1.326 -1.284; H -4.502 -2.409 -0.026; H -2.638 -1.413 2.230; H -1.255 -2.468 1.907; H -2.900 -3.132 1.892; C -1.002 3.628 1.712; C -0.336 2.285 1.979; C -1.200 1.434 2.900; C 1.049 2.481 2.579; O -0.191 1.631 0.738; H -0.392 4.217 1.025; H -1.129 4.191 2.638; H -1.982 3.476 1.258; H -0.723 0.468 3.081; H -2.176 1.259 2.442; H -1.352 1.927 3.862; H 1.527 1.513 2.740; H 0.991 3.003 3.537; H 1.673 3.066 1.901; C 1.172 -1.611 -3.117; C 0.744 -0.156 -2.986; C -0.656 0.044 -3.550; C 1.740 0.760 -3.682; O 0.735 0.193 -1.620; H 1.207 -1.915 -4.165; H 0.469 -2.261 -2.593; H 2.164 -1.752 -2.685; H -1.372 -0.580 -3.012; H -0.961 1.086 -3.439; H -0.690 -0.218 -4.609; H 2.734 0.630 -3.252; H 1.791 0.540 -4.750; H 1.444 1.802 -3.554"}}, {"species": "NH3", "name": "ammonia", "formula": "H3N", "smiles": "N", "spin": "singlet"}, {"species": "Ti(NH2)(OtBu)3", "name": "amidotris(tert-butoxo)titanium", "formula": "C12H29NO3Ti", "spin": "singlet", "starts_relaxed": {"by the learned potential": 48, "by DFT, until clearly higher": 2}, "in_PBE0-D3(BJ)": {"bonds_to_the_centre": [{"ligand": "NH2", "count": 1, "distances_Å": {"Ti–N": 1.897}, "bond_order": 1.02, "relaxed_force_constant_N_per_m": 318, "ligand's_intrinsic_charge_e": -0.36}, {"ligand": "OtBu", "count": 3, "distances_Å": {"Ti–O": 1.79}, "bond_order": 0.97, "relaxed_force_constant_N_per_m": 349, "ligand's_intrinsic_charge_e": -0.37}], "angles_degrees": {"N–Ti–O": [108, 110, 111], "O–Ti–O": [107, 108, 114]}, "centre's_charge_e": {"intrinsic": 1.46, "Bader": 2.29}, "dipole_moment_D": 0.79, "highest_filled_level_eV": -6.83, "orbital_gap_eV": 6.3, "zero_point_energy_kJ_per_mol": 1055.0, "entropy_at_298_K_J_per_mol_K": 693, "strongest_harmonic_infrared_bands_[cm⁻¹,km/mol]": [[696, 182], [1040, 403], [1051, 647], [1216, 514], [3135, 251]], "atoms_Å": "Ti 0.000 0.000 0.000; N -1.799 -0.018 0.604; H -2.107 -0.325 1.515; H -2.574 0.378 0.094; C -0.725 -3.598 -0.374; C 0.058 -2.767 -1.380; C 1.333 -3.484 -1.801; C -0.804 -2.445 -2.594; O 0.438 -1.557 -0.768; H -0.106 -3.818 0.497; H -1.048 -4.543 -0.815; H -1.607 -3.046 -0.043; H 1.105 -4.434 -2.286; H 1.958 -3.682 -0.928; H 1.900 -2.864 -2.497; H -1.103 -3.357 -3.114; H -0.251 -1.812 -3.290; H -1.704 -1.913 -2.282; C -0.020 2.714 -3.104; C 0.927 2.060 -2.109; C 1.904 1.138 -2.826; C 1.673 3.113 -1.302; O 0.146 1.292 -1.223; H -0.568 1.951 -3.658; H 0.530 3.334 -3.814; H -0.741 3.343 -2.578; H 2.570 0.656 -2.108; H 1.362 0.360 -3.364; H 2.512 1.697 -3.540; H 2.318 2.635 -0.563; H 0.964 3.753 -0.774; H 2.290 3.737 -1.951; C 2.005 -1.628 2.614; C 2.285 -0.258 2.011; C 2.661 0.744 3.091; C 3.382 -0.355 0.959; O 1.102 0.207 1.395; H 1.711 -2.328 1.829; H 2.891 -2.021 3.117; H 1.195 -1.560 3.341; H 1.855 0.828 3.822; H 2.827 1.728 2.649; H 3.571 0.436 3.608; H 4.314 -0.712 1.401; H 3.567 0.626 0.515; H 3.085 -1.046 0.168"}}, {"species": "tBuOH", "name": "tert-butanol", "formula": "C4H10O", "smiles": "CC(C)(C)O", "spin": "singlet"}], "run_times": ["search over shapes, conformers and spins, with the learned potential OrbMol-v2, 4 runs (4 to 57 atoms): 11 to 791 s each on 4 vCPUs (AMD EPYC).", "PBE0-D3(BJ) relaxations and vibrations, in the DFT code (57 atoms): 736 s on 32 vCPUs (AMD EPYC).", "single points in four functionals, with PBE0's charges and bond orders, in the DFT code, 2 runs (57 to 61 atoms): 264 to 327 s each on 32 vCPUs (AMD EPYC).", "PBE0-D3(BJ) relaxations and vibrations, in the DFT code, 2 runs (4 to 15 atoms): 7 to 30 s each on 4 vCPUs (AMD EPYC).", "single points in four functionals, with PBE0's charges and bond orders, in the DFT code, 2 runs (4 to 15 atoms): 15 to 38 s each on 4 vCPUs (AMD EPYC).", "PBE0-D3(BJ) relaxations and vibrations, in the DFT code (46 atoms): 804 s on 16 vCPUs (AMD EPYC).", "single points in four functionals, with PBE0's charges and bond orders, in the DFT code (46 atoms): 337 s on 16 vCPUs (AMD EPYC).", "search for the saddle point, with the learned potential OrbMol-v2 (61 atoms): 3,667 s on 4 vCPUs (AMD EPYC).", "PBE0-D3(BJ) saddle search and vibrations, in the DFT code (61 atoms): 482 s on 32 vCPUs (AMD EPYC)."]}